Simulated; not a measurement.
{"formula": "Ca3PdZn2", "space_group": "Pnma", "property": "electric field gradients and quadrupole couplings", "method": {"name": "r²SCAN", "program": "our DFT code", "known_error": "In our tests on 74 crystals, 83 quadrupole couplings of various elements lay typically 10% from the measured ones, and within 25% four times in five, though small ones can be far off."}, "notes": ["The gradients are for atoms at rest. Vzz is the tensor's principal value of largest size. A coupling is the size of eQVzz/h, for the isotope's tabulated quadrupole moment Q (Stone, IAEA, INDC(NDS)-0833, 2021). A site's number counts its element's sites in the structure's order.", "The gradient at Pd is what is left of large parts that cancel. In our repeats of gradients over 0.3 × 10²¹ V/m² that passed our other checks, our DFT code's and VASP's sizes differed by over a quarter at 3 of 36 sites of Pd and 12 of 55 of Pt."], "caution": "Some of these results are doubtful; see the notes after them.", "structure": {"cell": {"a": 12.041, "b": 4.314, "c": 12.014}, "sites": [["Ca", "4c", 0.0526, 0.25, 0.1244], ["Ca", "4c", 0.2189, 0.25, 0.7968], ["Ca", "4c", 0.3841, 0.25, 0.0547], ["Pd", "4c", 0.1239, 0.25, 0.3708], ["Zn", "4c", 0.2995, 0.25, 0.4942], ["Zn", "4c", 0.4774, 0.25, 0.8116]], "relaxed_in": "r²SCAN", "starting_structure": "a calculated one from the Alexandria database"}, "values": {"sites": {"Ca1": {"Vzz_1e21_V_per_m2": -1.05, "asymmetry": 0.74, "isotope": "43Ca", "quadrupole_coupling_size_MHz": 1.03, "highest_NQR_line_MHz": 0.209}, "Ca2": {"Vzz_1e21_V_per_m2": 1.29, "asymmetry": 0.88, "isotope": "43Ca", "quadrupole_coupling_size_MHz": 1.27, "highest_NQR_line_MHz": 0.25}, "Ca3": {"Vzz_1e21_V_per_m2": 2.02, "asymmetry": 0.47, "isotope": "43Ca", "quadrupole_coupling_size_MHz": 1.99, "highest_NQR_line_MHz": 0.417}, "Pd": {"Vzz_1e21_V_per_m2": 5.41, "asymmetry": 0.42, "isotope": "105Pd", "quadrupole_coupling_size_MHz": 86.4, "highest_NQR_line_MHz": 25.1}, "Zn1": {"Vzz_1e21_V_per_m2": -4.15, "asymmetry": 0.34, "Vzz_axis": "towards a neighbouring Pd", "isotope": "67Zn", "quadrupole_coupling_size_MHz": 12.3, "highest_NQR_line_MHz": 3.59}, "Zn2": {"Vzz_1e21_V_per_m2": 5.55, "asymmetry": 0.64, "Vzz_axis": "at 89° to its shortest bond (to Pd)", "isotope": "67Zn", "quadrupole_coupling_size_MHz": 16.4, "highest_NQR_line_MHz": 4.6}}}, "ground_state": {"method": "r²SCAN", "program": "our DFT code", "energy_above_hull_meV_per_atom": 16, "magnetic_order": "none"}, "notes_on_the_results": {"notes": ["At Ca1, Ca2, Ca3 and Pd, a coarser mesh of k-points may change the gradient by up to a quarter, or by 0.04 × 10²¹ V/m² where it is small.", "Where the asymmetry is near 1, Vzz's sign and axis say little."]}, "run_times": {"this_property": ["Our DFT code, r²SCAN single point with electric field gradients, 2 runs (24 atoms): 30 s (144 k-points) and 54 s (320 k-points) on 16 vCPUs (Intel Xeon)."]}}